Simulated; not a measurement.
{"formula": "Ba2PdZn7", "space_group": "P-4m2", "property": "orbital make-up of the electronic states", "method": {"name": "r²SCAN, with Löwdin's projections of the states", "program": "our DFT code", "known_error": "In our tests on 61 crystals, our DFT code and VASP agreed within 0.05 eV on a centre and 1 point on a share nine times in ten, but another choice of orbitals often changes a share by 10 to 60% of itself, and typically moves a centre by 0.1 eV, or by 0.3 for an early metal's d and 0.7 for a metal's p."}, "notes": ["Our DFT code projects the states on free atoms' orbitals, made orthogonal by Löwdin's method, and our own script averages over energy, so counts and shares are approximate.", "A shell's centre is the mean energy of the middle 80% of its filled states, over all its element's atoms, and its marks are the means around their 10% and 90% points. Its count includes its share of the bonds, so a formally empty shell has one too.", "In our tests against measurement (in arXiv:1505.05245 and arXiv:2007.11150), r²SCAN put the d states of Zn and Cd 1.6 to 3.2 eV too high.", "Energies are from the Fermi level, and states are counted down to −12 eV, or −17 for Ba 5p and Zn 3d. A shell may have gaps between its marks, so its centre is a mean and needn't be a level. Weight in a distant band can pull a mark far out, and the centre too.", "Densities of states are of both spins, and are converged to about 5%, except beside narrow peaks and in dips. Those at the Fermi level are averaged over about 0.1 eV, so beside a steep edge they take in its tail.", "The empty d shell of Ba is projected on for the shares, and not for the counts.", "The d shell of Ba is wide enough to take in part of the neighbours' states, so its weight at the Fermi level can be too high.", "These states are calculated without spin–orbit coupling, which would split Ba 5p."], "caution": "Some of these results are doubtful; see the notes after them.", "structure": {"cell": {"a": 4.488, "c": 10.757}, "sites": [["Ba", "2g", 0, 0.5, 0.2459], ["Pd", "1a", 0, 0, 0], ["Zn", "1b", 0.5, 0.5, 0], ["Zn", "1c", 0.5, 0.5, 0.5], ["Zn", "1d", 0, 0, 0.5], ["Zn", "2g", 0, 0.5, 0.6201], ["Zn", "2g", 0, 0.5, 0.8812]], "relaxed_in": "r²SCAN", "starting_structure": "a calculated one from the Alexandria database"}, "values": {"filled_shells": {"Ba 5p": {"electrons_per_atom": 6.0, "centre_eV": -13.58, "lower_mark_eV": -13.7, "upper_mark_eV": -13.3}, "Pd 4d": {"electrons_per_atom": 9.7, "centre_eV": -2.83, "lower_mark_eV": -4.1, "upper_mark_eV": -1.9}, "Zn 3d": {"electrons_per_atom": 10.0, "centre_eV": -7.37, "lower_mark_eV": -7.8, "upper_mark_eV": -6.9}}, "states_at_the_fermi_level_per_eV_per_atom": 0.59, "mean_states_per_eV_per_atom_in_ranges_from_the_fermi_level": {"−1.5 to 0 eV": 0.43, "−0.3 to 0 eV": 0.5, "0 to 0.3 eV": 0.6, "0 to 1.5 eV": 0.48}, "shares_at_the_fermi_level_percent": {"Ba 5d": 34, "Pd 4d": 3, "Zn 3d": 1, "the rest": 63}, "states_at_the_fermi_level_per_eV_per_atom_of_its_element": {"Ba 5d": 1.0, "Pd 4d": 0.15, "Zn 3d": 0.006}}, "ground_state": {"method": "r²SCAN", "program": "our DFT code", "energy_above_hull_meV_per_atom": 74, "magnetic_order": "none"}, "notes_on_the_results": {"notes": ["Within 1.5 eV of the Fermi level the density of states, per eV and atom and averaged over about 0.1 eV, is highest (0.62) at +0.05 eV. Within 1.5 eV of the Fermi level it is lowest (0.31) at the lower end of that range.", "The rest of the states lies in shells that aren't named, such as most elements' outer s, or in no orbital, as between the atoms. At the Fermi level it is so large that the named shells are a poor description. Most metals' empty p shells aren't projected on, so their neighbours' counts and shares take in part of that weight."]}, "run_times": {"this_property": ["Our DFT code, r²SCAN single point with density of states, 2 runs (10 atoms, 256 k-points, 1,350-point k-mesh for the density of states): 33 to 34 s each on 16 vCPUs (AMD EPYC).", "Of these, the runs added for the analysis of the shells (methods run: r²SCAN) used 8.8 vCPU-minutes.", "Of these, the runs added for the analysis of the Fermi level (methods run: r²SCAN) used 9.1 vCPU-minutes.", "A calculation may also rest on runs that weren't added for it."]}}